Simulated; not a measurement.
{"subject": "GaSb with Tl on 3.12% of the Ga sites (5.5×10²⁰ cm⁻³)", "series": ["Dopants on 3.12% of the Ga sites of GaSb (5.5×10²⁰ cm⁻³)", "Tl on Ga in GaSb"], "host": {"name": "GaSb", "space_group": "F-43m", "conventional_vectors_ang": {"a": [0.0, 0.0, -6.105], "b": [0.0, 6.105, 0.0], "c": [6.105, 0.0, 0.0]}, "about": "Its lattice was relaxed beforehand in our DFT code, with r²SCAN+rVV10.", "conduction_edge_at": "Γ", "valence_edge_at": "Γ"}, "cell": {"about": "One neutral dopant in a periodic cell with the undoped lattice, so the dopants form an ordered array, all of them substitutional, with no pairs, clusters or compensating defects. It doesn't show whether so much can be dissolved, or how much of it would be active in a real sample. In particular, one neutral dopant can't form a negative DX centre by taking another's electron.", "formula": "Ga31Sb32Tl", "nearest_dopants_apart_ang": 12.2, "vectors_ang": [[12.209, 0.0, 0.0], [0.0, 12.209, 0.0], [0.0, 0.0, 12.209]]}, "structure": {"method": "r²SCAN in VASP 6.6.1 (our patched build), on a k-mesh of 3×3×3, through Γ, with our own optimiser. PBEsol first relaxed 6 starts with no symmetry in a cell of 64 atoms: the dopant on its site, with its neighbours moved out or in, with a bond broken in either of two ways, and shaken. r²SCAN then relaxed the lowest few there, each with the symmetry that it nearly had, and the best once more with no symmetry and a bond stretched. A form with less symmetry is taken only if it's lower by about 0.03 eV. In r²SCAN, a dopant whose valence differs from the replaced atom's began with a moment, and unless one is given lost it, or was lower without it. A hybrid's own relaxation, which wasn't run, might trap a carrier that this leaves free.", "site": "Ga site, beside 4 Sb", "point_group": "-43m", "keeps_the_site's_symmetry": true, "dopant's_move_ang": 0.0, "bonds_ang": ["Sb 2.803", "Sb 2.803", "Sb 2.803", "Sb 2.803"], "the_replaced_atom's_bonds_ang": ["Sb 2.643", "Sb 2.643", "Sb 2.643", "Sb 2.643"], "atoms_near_the_dopant_ang": ["Tl 0.000 0.000 0.000", "Sb 1.619 -1.619 -1.619", "Sb 1.619 1.619 1.619", "Sb -1.619 -1.619 1.619", "Sb -1.619 1.619 -1.619"]}, "lattice_strain": {"method": "r²SCAN in VASP 6.6.1 (our patched build): the doped cell's stress, less the undoped cell's and corrected for the plane waves' cutoff and the forces left on its atoms, over the host's stiffness. This is the strain that would free the cell, to first order, averaged over the dopant's orientations. It includes the free carriers' own effect. The bands below are at the undoped lattice, and the gap's further change is the undoped host's under this strain, in r²SCAN.", "known_error": "Against measured lattices, for 17 dopants in Si, Ge, diamond, GaAs, GaSb and two oxides, the median error in the strain over the dopants' density was 0.25 Å³, or 9%, with every sign right, which passed our check. In those oxides, Nb's in SrTiO₃ was 1% too large, and Sn's in In₂O₃ 37% too small. It has no layered host.", "mean_linear_strain_percent": 0.264, "linear_strain_over_the_dopants'_density_ang3": 4.8, "gap's_further_change_eV": -0.06}, "bands": {"method": "Each method is a self-consistent run in VASP 6.6.1 (our patched build) on the structure above, with a Gaussian smearing of 0.08 eV and no spin–orbit coupling. Our own script unfolds its orbitals by projecting them on the host's Bloch states. A doped cell's band edge is where most of the weight of the host's edge state has gone, so the dopant's own states may lie in the gap beyond it. Where the dopant splits degenerate states, an edge or valley is the mean of those that fold onto one k-point of the cell. Changes are from the same cell with no dopant, and an edge's own shift is against the mean potential at the cores of the host's atoms beyond the dopant's neighbours. A share on an atom is that of the weight within all the atoms' spheres. Carriers count as free where over half of their orbital (or 35%, if that gives a whole number of them) lies on the host's few states nearest the edge, or nearly all on its nearest dozen, and the edge itself holds some. Two filled orbitals that share one such state evenly count as one. The plane waves reach 430 eV, with the PAW files Ga_d_GW, Sb_GW and Tl_d_GW. The array folds host states near the conduction edge onto each other, and the dopant's self-consistent potential mixes them. The scattering potential is the root-mean-square matrix element between those that first become nearly level, about 0.14 eV from the edge and 0.89 Å⁻¹ apart, times the cell's volume. Where a second band is nearly level at the same wavevector, the mean includes the element with it too, which may be zero by symmetry. In the Born approximation the rate of scattering between them goes as its square. It isn't a mobility, and says nothing of scattering between other states. It's left out where the dopant mixes them strongly with further levels.", "known_error": "For 11 isovalent dopants in tetrahedral hosts and In₂O₃, HSE06's change of gap, with the lattice free, always had the measured sign, and a median error of 0.02 eV, or 18% (15 to 34% in the meta-GGAs). It missed our check on the differences between one host's dopants. In our tests on F in ZnO and Al in Si, a cutoff of 620 eV with finer grids moved the meta-GGAs' change of gap, Fermi level and mass by at most 1%. For Al in 54 atoms of Si, a finer k-mesh moved HSE06's by 3%, 1% and under 1%. The array's shape matters. For 147 dopants in two shapes of cell, scaled to one concentration, r²SCAN's change of gap differed by a median of 0.012 eV (28% of it), and for one in ten by over 0.04 eV, or more than its own size. ", "r²SCAN, a meta-GGA": {"k_mesh": "5×5×5, through Γ", "spin": "It was run without spin.", "outcome": "It gives no free carriers.", "gap_change_eV": -0.025, "conduction_edge": {"shift_eV": 0.001, "weight_kept_percent": 100, "on_the_dopant_percent": 1.1}, "valence_edge": {"shift_eV": 0.027, "weight_kept_percent": 98, "on_the_dopant_percent": 1.1}, "gap_between_the_cell's_filled_and_empty_bands_at_the_k_points_run_eV": 0.478, "next_valleys": [{"band": "conduction", "at": "L", "from_the_edge_when_undoped_eV": 0.194, "change_eV": -0.003}, {"band": "conduction", "at": "0.81 of the way from Γ to X", "from_the_edge_when_undoped_eV": 0.557, "change_eV": -0.002}], "conduction_band_at_the_level_that_one_electron_for_each_dopant_would_reach": {"slope_over_the_undoped_band's": 1.0, "at_each_pair_of_k_points": [1.0, 1.0, 1.0, 1.0], "with_only_the_seven_nearest_put_down_to_the_array": 1.0, "with_the_array's_own_slowing": 1.0, "weight_kept_percent": 99, "on_the_dopant_percent": 1.9, "mostly_in_its_shell": "s", "on_the_replaced_atom_when_undoped_percent": 1.5}, "scattering_potential_for_electrons_eV_ang3": 21.0}, "TASK, a meta-GGA made for band gaps": {"k_mesh": "5×5×5, through Γ", "spin": "It was run without spin.", "outcome": "It gives no free carriers.", "gap_change_eV": -0.038, "conduction_edge": {"shift_eV": -0.004, "weight_kept_percent": 100, "on_the_dopant_percent": 1.9}, "valence_edge": {"shift_eV": 0.034, "weight_kept_percent": 98, "on_the_dopant_percent": 1.2}, "next_valleys": [{"band": "conduction", "at": "L", "from_the_edge_when_undoped_eV": 0.225, "change_eV": -0.006}, {"band": "conduction", "at": "0.81 of the way from Γ to X", "from_the_edge_when_undoped_eV": 0.684, "change_eV": -0.006}], "conduction_band_at_the_level_that_one_electron_for_each_dopant_would_reach": {"slope_over_the_undoped_band's": 1.0, "at_each_pair_of_k_points": [1.0, 1.0, 1.0, 1.0], "with_only_the_seven_nearest_put_down_to_the_array": 1.0, "with_the_array's_own_slowing": 0.99, "weight_kept_percent": 97, "on_the_dopant_percent": 2.9, "mostly_in_its_shell": "s", "on_the_replaced_atom_when_undoped_percent": 1.5}, "scattering_potential_for_electrons_eV_ang3": 7.0}, "LAK, a meta-GGA made for gaps and bonding": {"k_mesh": "5×5×5, through Γ", "spin": "It was run without spin.", "outcome": "It gives no free carriers.", "gap_change_eV": -0.036, "conduction_edge": {"shift_eV": -0.005, "weight_kept_percent": 100, "on_the_dopant_percent": 1.1}, "valence_edge": {"shift_eV": 0.032, "weight_kept_percent": 98, "on_the_dopant_percent": 1.3}, "next_valleys": [{"band": "conduction", "at": "L", "from_the_edge_when_undoped_eV": 0.126, "change_eV": -0.001}, {"band": "conduction", "at": "0.81 of the way from Γ to X", "from_the_edge_when_undoped_eV": 0.455, "change_eV": 0.003}], "conduction_band_at_the_level_that_one_electron_for_each_dopant_would_reach": {"slope_over_the_undoped_band's": 1.0, "at_each_pair_of_k_points": [1.0, 1.0, 1.0, 1.0], "with_only_the_seven_nearest_put_down_to_the_array": 1.0, "with_the_array's_own_slowing": 1.0, "weight_kept_percent": 98, "on_the_dopant_percent": 2.2, "mostly_in_its_shell": "s", "on_the_replaced_atom_when_undoped_percent": 1.5}, "scattering_potential_for_electrons_eV_ang3": 13.0}, "no_result": {"HSE06": "It wasn't run in this cell."}}, "run_times": ["PBEsol relaxation of a doped cell in VASP, 6 runs (64 atoms): 132 to 532 s each on 16 vCPUs (AMD EPYC, Intel Xeon).", "r²SCAN relaxation of a doped cell in VASP, 2 runs (64 atoms): 768 to 3,857 s each on 32 vCPUs (Intel Xeon).", "r²SCAN stress of the doped cell in VASP (64 atoms): 1,872 s on 32 vCPUs (AMD EPYC).", "r²SCAN stress of the undoped cell in VASP (64 atoms): 1,330 s on 32 vCPUs (Intel Xeon).", "r²SCAN bands of the doped cell in VASP (64 atoms): 1,264 s on 32 vCPUs (Intel Xeon).", "r²SCAN bands of the undoped cell in VASP (64 atoms): 1,510 s on 32 vCPUs (AMD EPYC).", "TASK bands of the doped cell in VASP (64 atoms): 1,709 s on 32 vCPUs (AMD EPYC).", "TASK bands of the undoped cell in VASP (64 atoms): 1,824 s on 32 vCPUs (AMD EPYC).", "LAK bands of the doped cell in VASP (64 atoms): 1,520 s on 32 vCPUs (AMD EPYC).", "LAK bands of the undoped cell in VASP (64 atoms): 1,445 s on 32 vCPUs (Intel Xeon)."]}